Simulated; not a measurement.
{"formula": "Ag7PbF12", "space_group": "Cm", "property": "Bader charges", "method": {"name": "r²SCAN, with Bader's analysis of the density", "program": "our DFT code", "known_error": "In our tests on over 100 crystals, our DFT code's and VASP's mean charges of an element differed by 0.01 e in the median, and by about 0.3 e at most, in perchlorates, where our DFT code's match a calculation with all the electrons."}, "notes": ["Sites are numbered by element in the order of the structure's list, and are given only where an element's atoms differ by 0.05 e or more.", "A Bader charge is not an oxidation state: in a salt it's usually smaller, and in an alloy it also counts how the atoms share the space.", "Our own script averages the atoms' charges, and gives any maximum of the density on a bond between two like atoms of a non-metal or metalloid to those atoms.", "Electrons between the atoms, as in an electride, count as an atom's unless the density has a maximum there.", "The values leave out spin–orbit coupling.", "The remaining notes are on the crystal's structure and ground state.", "Without a U, r²SCAN can turn an insulating oxide or halide with moments into a metal.", "r²SCAN can give a metal moments that are too large, or that the real one lacks, and can choose the wrong order."], "values": {"mean_charges_e": {"Ag": 0.99, "Pb": 1.61, "F": -0.71}, "charges_of_unlike_sites_e": {"Ag1": 0.85, "Ag2": 0.83, "Ag3": 0.83, "Ag4": 1.08, "Ag5": 1.13}, "mean_basin_volumes_Å3": {"Ag": 17.9, "Pb": 21.2, "F": 13.3}}, "structure": {"cell": {"a": 12.115, "b": 8.241, "c": 8.548, "beta": 134.16}, "sites": [["Ag", "2a", 0, 0, 0], ["Ag", "2a", 0.0132, 0, 0.5522], ["Ag", "2a", 0.4539, 0, 0.9257], ["Ag", "4b", 0.2604, 0.2515, 0.4846], ["Ag", "4b", 0.2814, 0.2337, 0.0188], ["Pb", "2a", 0.5365, 0, 0.5688], ["F", "2a", 0.1695, 0, 0.9655], ["F", "2a", 0.2469, 0, 0.3863], ["F", "2a", 0.786, 0, 0.9522], ["F", "2a", 0.7888, 0, 0.6019], ["F", "4b", 0.0064, 0.3264, 0.7599], ["F", "4b", 0.0319, 0.2961, 0.172], ["F", "4b", 0.21, 0.2026, 0.7115], ["F", "4b", 0.3762, 0.2716, 0.3363]], "relaxed_in": "r²SCAN", "starting_structure": "a calculated one from the Alexandria database"}, "ground_state": {"method": "r²SCAN", "program": "our DFT code", "energy_above_hull_meV_per_atom": 34, "magnetic_order": "ferromagnetic"}, "notes_on_the_results": {"notes": ["The remaining notes are on the crystal's structure and ground state.", "The crystal's relaxation began in space group Im-3 with 20 atoms in the primitive cell, and didn't keep that symmetry.", "The ground state's Fermi level lies about 0.7 eV below a gap of about 1.5 eV, with 3 holes between them for every 20 atoms."]}, "run_times": {"this_property": ["Our DFT code, r²SCAN single point with Bader charges (40 atoms, 256 k-points, spin-polarised): 15 min on 16 vCPUs (Intel Xeon)."]}}